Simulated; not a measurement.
{"formula": "Ca2(CN2)F2", "space_group": "P-3m1", "property": "elastic stiffness", "method": {"name": "r²SCAN, from the stresses under strains of about 1% with the atoms relaxed, at 0 K", "program": "dft", "known_error": "In our tests of r²SCAN on semiconductors and insulators without moments, the bulk modulus was typically 6% from the measured one (167 crystals), and the shear modulus 4%, mostly too high (57)."}, "notes": ["The constants are the independent ones, in Voigt's notation, with x along a and y in the plane of a and b.", "The first three moduli are a polycrystal's, as Hill's means of Reuss's and Voigt's bounds, and they give the sound speeds and the Debye temperature. The hydrostatic bulk modulus is a single crystal's, in the limit of zero pressure. The minimum conductivity is Cahill's estimate of what vibrations alone would carry in the same solid fully disordered, at high temperature, and isn't the crystal's.", "An elastically stable crystal can still have unstable vibrations.", "The remaining notes are on the crystal's structure and ground state.", "The gap in r²SCAN is typically 20 to 30% too narrow, by our tests."], "caution": "Some of these results are doubtful; see the notes after them.", "values": {"bulk_modulus_GPa": 80.9, "shear_modulus_GPa": 19.9, "young_modulus_GPa": 55.1, "poisson_ratio": 0.39, "elastically_stable": true, "elastic_constants_GPa": {"C11": 118, "C12": 49.0, "C13": 61.7, "C33": 160, "C44": 8.0, "C14": -2.6}, "density_g_per_cm3": 2.66, "hydrostatic_bulk_modulus_GPa": 79.5, "bulk_modulus_bounds_GPa": [79.5, 82.3], "shear_modulus_bounds_GPa": [14.7, 25.0], "universal_anisotropy_index": 3.5, "bulk_over_shear_modulus": 4.07, "young_moduli_along_x_y_z_GPa": [86.1, 86.1, 114], "linear_compressibilities_along_x_y_z_per_TPa": [5.14, 5.14, 2.29], "longitudinal_sound_speed_km_per_s": 6.36, "transverse_sound_speed_km_per_s": 2.73, "mean_sound_speed_km_per_s": 3.09, "debye_temperature_K": 380, "minimum_lattice_thermal_conductivity_W_per_m_K": 1.1}, "structure": {"cell": {"a": 3.751, "c": 8.11}, "sites": [["Ca", "2d", "1/3", "2/3", 0.3005], ["C", "1a", 0, 0, 0], ["N", "2c", 0, 0, 0.1514], ["F", "2d", "1/3", "2/3", 0.5953]], "relaxed_in": "r²SCAN", "starting_structure": "a calculated one, made by putting other elements into a structure from the Materials Project or the Crystallography Open Database and relaxing it with the learned potential PET-OMat"}, "ground_state": {"method": "r²SCAN", "program": "dft", "energy_above_hull_meV_per_atom": 11, "magnetic_order": "none"}, "notes_on_the_results": {"notes": ["The crystal is so anisotropic that its polycrystal's shear modulus, and what follows from that, is only a rough guide."]}, "run_times": {"this_property": ["r²SCAN relaxation in a fixed cell for the elastic constants, 4 runs (7 atoms, 243 k-points): from 8 s (4 steps) to 11 s (5 steps) on 16 vCPUs (AMD EPYC), summing to 39 s.", "r²SCAN relaxation in a fixed cell for the elastic constants (7 atoms, 243 k-points, 2 steps): 8 s on 4 vCPUs (AMD EPYC).", "Together these used 11 vCPU-minutes."]}}